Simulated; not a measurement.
{"formula": "RbNiPuS3", "space_group": "Cmcm", "property": "magnetic ground state among collinear orders", "method": {"name": "r²SCAN", "program": "dft", "known_error": "On compounds of Ce, Yb and the actinides in our tests, it told rightly whether a magnet has a net moment or is an antiferromagnet in 29 of 41, and gave moments to 30 of 43 that have no magnetic order."}, "notes": ["The moments are spins alone, and a site's is that within a sphere whose radius is about 0.4 of its atom's shortest bond.", "A label such as S1 counts that element's sites, in the structure's order.", "The values with spin–orbit coupling rest on a further run, with no atom moved and the spins started along c. All the others leave it out. A small change in an actinide's spin doesn't show that the coupling matters little.", "A partly filled 5f shell has several states in r²SCAN, and a calculation can end in one that is up to 0.1 eV per atom above the lowest, with another gap and another ranking of the magnetic orders.", "The moments on plutonium are the spins alone, without the orbital moment, which opposes the spin and is usually as large or larger. The real moments on plutonium, and their order, may be quite different, or they may vanish. With five 5f electrons plutonium's real moment is about 1 μB at most, and with six it is zero, so a larger spin here doesn't mean a larger real moment.", "r²SCAN puts the filled 5f levels of plutonium too high and the empty ones too low, so the real gap may be much wider than r²SCAN's."], "caution": "Some of these results are doubtful; see the notes after them.", "values": {"magnetic_order": "ferrimagnetic", "kind_of_order_is_decided_in_this_method": false, "net_moment_μB_per_formula_unit": 3.0, "magnetisation_T": 0.23, "site_moments_μB": {"Ni": -1.05, "Pu": 4.25, "S1": -0.14, "S2": -0.13}, "with_spin_orbit": {"sizes_of_spin_moments_μB": {"Ni": 1.04, "Pu": 4.05}, "net_spin_moment_μB_per_formula_unit": 2.85}, "without_it_on_the_same_k_points": {"sizes_of_spin_moments_μB": {"Ni": 1.05, "Pu": 4.25}, "net_spin_moment_μB_per_formula_unit": 3.0}, "list_of_orders": [{"order": "spins opposed in all of the Ni–Pu pairs at 3.31 Å, none of the Pu–Pu pairs at 5.18 Å, none of the Ni–Ni pairs at 5.28 Å and none of the Ni–Pu pairs at 7.19 Å", "energy_meV_per_magnetic_atom": -0.3}, {"order": "the ground state's order (spins opposed in all of the Ni–Pu pairs at 3.31 Å, none of the Pu–Pu pairs at 5.18 Å, none of the Ni–Ni pairs at 5.28 Å and all of the Ni–Pu pairs at 7.19 Å)", "energy_meV_per_magnetic_atom": 0}, {"order": "spins opposed in half of the Ni–Pu pairs at 3.31 Å, all of the Pu–Pu pairs at 5.18 Å, none of the Ni–Ni pairs at 5.28 Å and half of the Ni–Pu pairs at 7.19 Å", "energy_meV_per_magnetic_atom": 63}]}, "structure": {"cell": {"a": 3.986, "b": 14.41, "c": 10.369}, "sites": [["Rb", "4c", 0, 0.2609, 0.25], ["Ni", "4c", 0, 0.5347, 0.25], ["Pu", "4a", 0, 0, 0], ["S", "4c", 0, 0.9512, 0.25], ["S", "8f", 0, 0.3812, 0.5658]], "relaxed_in": "r²SCAN", "starting_structure": "a calculated one from the Open Quantum Materials Database"}, "ground_state": {"method": "r²SCAN", "program": "dft", "energy_above_hull_meV_per_atom": 0}, "notes_on_the_results": {"notes": ["By their coarse meshes of k-points, the list's energies can be several meV off.", "The magnetic order is undecided, since the lowest states are too close to rank with confidence. One of them has opposed spins and no net moment, and the values are for another. Spins are opposed in all of the Ni–Pu pairs at 3.31 Å and in none of the Ni–Ni pairs at 3.99 Å. The pairs that S bridges at over 140° are Pu–S–Pu at 5.18 Å (150°), all parallel.", "No state is clearly lower than this one, of those found from 13 collinear starts. The list's distances and energies, per Ni or Pu atom, are from rougher runs with fewer k-points, on the structure relaxed from parallel spins. With the two compared states relaxed and with the full k-points, the lowest of them lies 0.3 meV per Ni or Pu atom below this state, which is too little to count. Some spins of a parallel start turned over by themselves, so there is no relaxed parallel state to compare with. The list leaves out further states, from +18.6 up."]}}